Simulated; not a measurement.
{"formula": "Ca4GdO(BO3)3", "space_group": "Cm", "property": "relaxed structure and ground state", "method": {"name": "vdW-DF-cx", "program": "VASP 6.6.1", "in_general": "The crystal is relaxed with density functional theory in VASP, a plane-wave PAW code, using vdW-DF-cx, a nonlocal van der Waals functional, with spin. DFT starts from a learned potential's guess (PET-MAD or PET-OMat) where that lies near the starting structure, and from the starting structure too where the guess goes far. A few collinear magnetic orders are tried wherever a moment survives, and the relaxation keeps the starting symmetry unless such an order lowers it. All this is at 0 K, for perfectly ordered crystals, without zero-point energy, spin–orbit coupling or a Hubbard U. VASP gives the energies, forces and stresses, and our own optimiser moves the atoms and the cell, with the stress corrected for the finite cutoff."}, "caution": "Some of these results are doubtful; see the notes after them.", "values": {"volume_Å3_per_atom": 12.42, "density_g_per_cm3": 3.79, "formation_energy_eV_per_atom": -3.099, "band_gap_eV": 3.45, "least_direct_gap_eV": 3.45, "magnetic_order": "ferromagnetic", "net_spin_moment_μB_per_formula_unit": 7.0, "largest_atomic_spin_moment_μB": 6.78}, "structure": {"cell": {"a": 8.062, "b": 15.98, "c": 3.538, "beta": 101.17}, "sites": [["Ca", "4b", 0, 0.1125, 0], ["Ca", "4b", 0.1226, 0.317, 0.3275], ["Gd", "2a", 0.3589, 0, 0.6706], ["B", "2a", 0.7334, 0, 0.3726], ["B", "4b", 0.31, 0.1942, 0.7558], ["O", "2a", 0.1845, 0, 0.0907], ["O", "2a", 0.558, 0, 0.2717], ["O", "4b", 0.1512, 0.1719, 0.557], ["O", "4b", 0.3199, 0.4247, 0.4227], ["O", "4b", 0.3294, 0.2689, 0.9559], ["O", "4b", 0.4488, 0.1423, 0.7508]], "relaxed_in": "vdW-DF-cx", "starting_structure": "a measured one from the Crystallography Open Database", "before_relaxation": {"space_group": "Cm", "cell": {"a": 8.078, "b": 15.981, "c": 3.552, "beta": 101.26}, "sites": [["Ca", "4b", 0, 0.1127, 0], ["Ca", "4b", 0.1203, 0.3184, 0.3258], ["Gd", "2a", 0.3585, 0, 0.6737], ["B", "2a", 0.7347, 0, 0.3748], ["B", "4b", 0.3076, 0.1944, 0.7556], ["O", "2a", 0.1844, 0, 0.0949], ["O", "2a", 0.5609, 0, 0.2824], ["O", "4b", 0.151, 0.1724, 0.5591], ["O", "4b", 0.3196, 0.4254, 0.4227], ["O", "4b", 0.3275, 0.2684, 0.951], ["O", "4b", 0.4447, 0.143, 0.7518]]}}, "measured": ["Measured at an unlisted temperature: a = 8.078 Å, b = 15.981 Å, c = 3.552 Å and β = 101.26° (Mougel et al., Journal of Materials Chemistry, 1998; COD 7209446). The relaxed volume is 0.6% smaller. In the measured cell, the relaxed fractional coordinates put every atom within 0.05 Å of its measured place."], "notes_on_the_results": {"notes": ["Relaxed Ca₄GdO(BO₃)₃: space group Cm, 18 atoms in the primitive cell, 12.42 Å³ per atom, 3.79 g/cm³", "Neighbours: Ca1 has 6 O at 2.31 to 2.36 Å [CaO₆ octahedron, angles 80 to 101°]. Ca2 has 7 O at 2.32 to 2.83 Å [1 more O at 2.97 Å]. Gd has 6 O at 2.24 to 2.40 Å [GdO₆ octahedron, angles 76 to 104°; 2 more O at 3.20 Å]. B1 and B2 have 3 O at 1.38 to 1.40 Å. O1 has 2 Gd at 2.24 and 2.25 Å and 2 Ca at 2.32 Å. O2 has 1 B at 1.39 Å and 2 Gd at 2.33 and 2.40 Å. O3 and O4 have 1 B at 1.38 Å and 3 Ca at 2.31 to 2.45 Å. O5 has 1 B at 1.38 Å and 4 Ca at 2.33 to 2.83 Å. O6 has 1 B at 1.40 Å, 2 Ca at 2.33 Å and 1 Gd at 2.39 Å. The shortest Ca–B distance is 2.75 Å, Ca–Ca 3.54 Å, Gd–Gd 3.54 Å and Ca–Gd 3.78 Å.", "Formation energy: −3.099 eV per atom, from fcc Ca (space group Fm-3m), hcp Gd (space group P6_3/mmc, antiferromagnetic in vdW-DF-cx, unlike the real metal), α-rhombohedral B (space group R-3m) and O₂ molecules.", "Magnetism: undecided, since the lowest states are too close to rank with confidence. One has opposed spins and no net moment, and the results here are for another, which is ferromagnetic, with a net moment of 7.00 μB per formula unit (μ₀M = 0.365 T). The moments within atomic spheres, whose radii are about 0.4 of each atom's shortest bond and so grow with it, are Gd 6.78 μB.", "No state is clearly lower than this one, of those found from seven collinear starts. On the structure relaxed from parallel spins, rougher runs with fewer k-points give the states these energies in meV per Gd, by the share of Gd–Gd pairs that are opposed: half at 3.54 Å, all at 8.06 Å and half at 8.95 Å, −7.5; all at 3.54 Å, all at 8.06 Å and half at 8.95 Å, −4.5; all at 3.54 Å, none at 8.06 Å and none at 8.95 Å, −4.0; all at 3.54 Å, none at 8.06 Å and all at 8.95 Å, −2.5; parallel, 0. With the full k-points, and relaxed only where that promised a gain, the best other state lies 3.9 meV per Gd lower. That is within these runs' error, and here parallel spins are shown. The list leaves out further states, from −2.2 up.", "By our own fit to the orders' energies, the couplings compete. So a non-collinear order, which this search leaves out, is likely to be lower.", "Band gap (vdW-DF-cx): 3.45 eV, direct, at Γ. Both edges belong to the minority spin."]}, "run_times": {"this_calculation": ["VASP, vdW-DF-cx single point, 16 runs (spin-polarised): from 51 s (18 atoms, 20 k-points, light settings) to 40 min (72 atoms, 36 k-points) on 32 vCPUs, summing to 2.1 h.", "The learned potential PET-OMat, finite-difference Hessian to precondition DFT's relaxation (18 atoms): 12 s on 4 vCPUs (AMD EPYC).", "VASP, vdW-DF-cx relaxation (18 atoms, 24 k-points, spin-polarised, 3 steps): 3.5 min on 32 vCPUs (Intel Xeon).", "VASP, vdW-DF-cx single point with band energies (18 atoms, 144 k-points, bands at 99 k-points, spin-polarised): 8.0 min on 32 vCPUs (Intel Xeon).", "Together these used 73 vCPU-hours."]}}